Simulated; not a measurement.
{"formula": "Mn3Ni4Ge4", "space_group": "Immm", "property": "Bader charges", "method": {"name": "r²SCAN, with Bader's analysis of the density", "program": "our DFT code", "known_error": "In our tests on over 100 crystals, our DFT code's and VASP's mean charges of an element differed by 0.01 e in the median, and by about 0.3 e at most, in perchlorates, where our DFT code's match a calculation with all the electrons."}, "notes": ["Sites are numbered by element in the order of the structure's list, and are given only where an element's atoms differ by 0.05 e or more.", "A Bader charge is not an oxidation state: in a salt it's usually smaller, and in an alloy it also counts how the atoms share the space.", "Our own script averages the atoms' charges, and gives any maximum of the density on a bond between two like atoms of a non-metal or metalloid to those atoms.", "Electrons between the atoms, as in an electride, count as an atom's unless the density has a maximum there.", "The remaining notes are on the crystal's structure and ground state.", "r²SCAN can give a metal moments that are too large, or that the real one lacks, and can choose the wrong order."], "structure": {"cell": {"a": 3.738, "b": 6.606, "c": 12.231}, "sites": [["Mn", "2a", 0, 0, 0], ["Mn", "4j", 0.5, 0, 0.3771], ["Ni", "8l", 0, 0.3009, 0.3215], ["Ge", "4h", 0, 0.1971, 0.5], ["Ge", "4i", 0, 0, 0.2181]], "relaxed_in": "r²SCAN", "starting_structure": "a calculated one from the Alexandria database"}, "values": {"mean_charges_e": {"Mn": 0.84, "Ni": -0.27, "Ge": -0.36}, "charges_of_unlike_sites_e": {"Mn1": 0.9, "Mn2": 0.82, "Ge1": -0.54, "Ge2": -0.19}, "mean_basin_volumes_Å3": {"Mn": 12.0, "Ni": 12.4, "Ge": 16.3}}, "ground_state": {"method": "r²SCAN", "program": "our DFT code", "energy_above_hull_meV_per_atom": 65, "magnetic_order": "ferromagnetic"}, "run_times": {"this_property": ["Our DFT code, r²SCAN single point with Bader charges (11 atoms, 768 k-points, spin-polarised): 1.8 min on 16 vCPUs (Intel Xeon)."]}}